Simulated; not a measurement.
{"formula": "NiTeS", "space_group": "Pmn2_1", "property": "magnetic ground state among collinear orders", "method": {"name": "r²SCAN", "program": "dft", "known_error": "On insulators without a U in our tests, it told rightly whether a magnet has a net moment or is an antiferromagnet in 124 of 135, missed measured ordered moments by 0.4 μB on average, and gave an order to 9 of 22 that really have none. Its competing phases and elements may have used any of our builds. Put on one zero, their energies agreed within 0.13 meV per atom in nine of ten, but about one magnetic run in fifty ended in another state."}, "notes": ["The moments are spins alone, and a site's is that within a sphere whose radius is about 0.4 of its atom's shortest bond.", "The values with spin–orbit coupling rest on a further run, with no atom moved and the spins started along c. All the others leave it out.", "r²SCAN's large moments can open a gap in a chalcogenide or pnictide of Fe, Co or Ni that is really a metal, as FeSe is, though a real gap may also be over twice as wide."], "caution": "Some of these results are doubtful; see the notes after them.", "structure": {"cell": {"a": 3.787, "b": 5.052, "c": 6.106}, "sites": [["Ni", "2a", 0, 0.2177, 0], ["Te", "2a", 0, 0.4459, 0.3837], ["S", "2a", 0, 0.0524, 0.6228]], "relaxed_in": "r²SCAN", "starting_structure": "a calculated one from the Alexandria database"}, "values": {"magnetic_order": "antiferromagnetic", "kind_of_order_is_decided_in_this_method": true, "net_moment_μB_per_formula_unit": 0.0, "site_moments_μB": {"Ni": [1.06, -1.06]}, "with_spin_orbit": {"sizes_of_spin_moments_μB": {"Ni": 1.07}}, "without_it_on_the_same_k_points": {"sizes_of_spin_moments_μB": {"Ni": 1.07}}, "list_of_orders": [{"order": "the ground state's order (spins opposed in all of the Ni–Ni pairs at 3.79 Å, half at 4.21 Å, half at 4.59 Å, none at 5.05 Å and none at 6.11 Å)", "energy_meV_per_magnetic_atom": -118}, {"order": "spins opposed in none of the Ni–Ni pairs at 3.79 Å, none at 4.21 Å, all at 4.59 Å, all at 5.05 Å and none at 6.11 Å", "energy_meV_per_magnetic_atom": -111}, {"order": "spins opposed in none of the Ni–Ni pairs at 3.79 Å, all at 4.21 Å, all at 4.59 Å, none at 5.05 Å and none at 6.11 Å", "energy_meV_per_magnetic_atom": -104}, {"order": "spins opposed in all of the Ni–Ni pairs at 3.79 Å, half at 4.21 Å, half at 4.59 Å, all at 5.05 Å and none at 6.11 Å", "energy_meV_per_magnetic_atom": -93}, {"order": "parallel spins", "energy_meV_per_magnetic_atom": 0}]}, "ground_state": {"method": "r²SCAN", "program": "dft", "energy_above_hull_meV_per_atom": 112}, "notes_on_the_results": {"notes": ["By their coarse meshes of k-points, the list's energies can be several meV off.", "Spins are opposed in all of the Ni–Ni pairs at 3.79 Å and in half at 4.21 Å. The spins form (100) layers 1.9 Å apart, two up and two down.", "This is the lowest state found from 22 collinear starts. The list's distances and energies, per Ni, are from rougher runs with fewer k-points, on one structure close to the final one. With the two compared states relaxed and with the full k-points, this state lies 108 meV per Ni below the state without moments. The list leaves out further states, from −92 up.", "By our own fit to the orders' energies, the couplings compete. So a non-collinear order, which this search leaves out, may be lower on the undistorted crystal, although this order's distortion can make up for that.", "In its magnetic order, a distortion strains the crystal by up to 0.8% and shifts atoms by up to 0.06 Å, which is averaged out in the structure that is given."]}}